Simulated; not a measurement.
{"formula": "Zr2Ir3Ga", "space_group": "P6_3/mmc", "property": "Mössbauer parameters", "of": {"nucleus": "193Ir"}, "method": {"name": "r²SCAN", "program": "dft", "known_error": "These runs use's own PAW data, which differ from the ground state's."}, "notes": ["Spin–orbit coupling is left out, which can move the gradients at and beside Ir. In our tests it moved some heavy elements' by next to nothing, and Bi's in Bi₂Se₃ by over half."], "structure": {"cell": {"a": 5.397, "c": 7.898}, "sites": [["Zr", "4f", "1/3", "2/3", 0.0584], ["Ir", "6h", 0.8301, 0.6602, 0.25], ["Ga", "2a", 0, 0, 0]], "relaxed_in": "r²SCAN", "starting_structure": "a calculated one from the Alexandria database"}, "values": {"sites": {"Ir": {"isomer_shift_mm_per_s": 0.57, "quadrupole_splitting_mm_per_s": -3.47, "Vzz_1e21_V_per_m2": -21.9, "asymmetry": 0.4, "Vzz_axis": "at right angles to c"}}}, "ground_state": {"method": "r²SCAN", "program": "dft", "energy_above_hull_meV_per_atom": 46, "magnetic_order": "none"}, "notes_on_the_results": {"notes": ["The parameters are for atoms at rest. Velocities are for the γ ray of 73 keV. The splitting has the sign of eQVzz, for the ground level's tabulated quadrupole moment Q of +751 mb (Stone, IAEA, INDC(NDS)-0833, 2021).", "By Löwdin's projections in the DFT code, Ir's d orbitals hold 8.00 electrons, and dxy + dx²−y² − (dxz + dyz)/2 − dz² is +0.12, with z along the axis of Vzz. These counts move charge from anions to cations, so they compare only between sites with like neighbours, and to about 0.03 electron. A positive imbalance makes Vzz more positive, but uneven p orbitals, which aren't counted, often outweigh it.", "The isomer shift is against Ir metal, from the density at the nucleus by a straight line that is fitted to the measured shifts of 7 sites. So few sites make the known error itself unsure, and five of them are complex ions, which we calculated in salts of our own choice."]}, "run_times": {"this_property": ["r²SCAN single point with electric field gradients (12 atoms, 1,152 k-points): 65 s on 4 vCPUs (Intel Xeon).", "r²SCAN single point with electric field gradients on a coarser k-mesh as a check (12 atoms, 567 k-points): 40 s on 4 vCPUs (Intel Xeon).", "r²SCAN single point (12 atoms, 567 k-points): 18 s on 4 vCPUs (Intel Xeon).", "Together these used 8.2 vCPU-minutes."]}}